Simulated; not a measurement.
{"property": "capture of carriers at a defect's level", "host": "wurtzite AlN", "formula": "AlN", "space_group": "P6_3mc", "defect": "Ga on a site of Al next to Mg on a site of Al", "symbol": "Ga_Al–Mg_Al", "level": "(0/-1)", "series": ["Capture at the levels of Ga_Al–Mg_Al in wurtzite AlN", "Capture at the (0/-1) level of Ga_Al in wurtzite AlN, alone and with a neighbouring defect", "Capture at the (0/-1) level of Mg_Al in wurtzite AlN, alone and with a neighbouring defect"], "method": "Every value is calculated by DFT, and not measured, in our plane-wave PAW DFT code. Each is under its method's name: the screened hybrid HSE06; DD-r²SCAN, which is r²SCAN with a share of 1/ε∞ = 0.236 of unscreened exact exchange; the middle-range hybrid HISS; or plain r²SCAN, whose gap is too narrow. The cell has 160 sites, on r²SCAN's lattice, with one mean-value k-point and smooth cutoffs centred on 480 eV (HSE06 and HISS) and 510 eV (DD-r²SCAN and r²SCAN). Each charge's start came from a search of many sites, shapes and spins in r²SCAN and HSE06, on an earlier build. HSE06 relaxed those starts. To find two states that a downhill path joins, one charge's structure is then given the other charge and relaxed. Each method relaxed both states at those spins, and followed each along the line through the minima, with closed shells kept unpolarised. Lower electronic states were searched for at both minima's structures, and not at the other points. The points take a looser SCF tolerance than the default, which moved a test's energy by under 0.2 meV. Where the carrier leaves its orbital on the defect, the difference of the two curves is extended as a straight line. Levels have Kumagai and Oba's correction (Phys. Rev. B 89, 195205), and count from that method's own band edges. The ions beyond the cell are added, as a second vibration that a point charge displaces, to the relaxation energies, Huang–Rhys factors, light, barriers and cross-sections. Cross-sections follow Alkauskas, Yan and Van de Walle (Phys. Rev. B 90, 075202), on each method's anharmonic curves. All take HSE06's electron–phonon coupling with the bands within 26 meV of the edge, uncorrected for the cell's charge, and a point charge's Sommerfeld factor at HSE06's harmonic mean mass. That analysis is by our own code. There is no spin–orbit coupling, dispersion term, vibrational entropy or narrowing of the gap by vibrations.", "lab_check": {"result": "This kind missed most of the marks that were set before it was compared with measurements. Only its levels passed. The figures are HSE06's, mostly for Si, Ge and GaN, and no gate oxide or silicon nitride was checked.", "levels": "Passed in HSE06 and DD-r²SCAN, and missed in the other two. 55 of 57 were found, and missed by 0.13 eV on average (10% of the gap), and by up to 0.67. DD-r²SCAN's missed by 0.13, HISS's by 0.18 and r²SCAN's by 0.28. Differences within a host missed by 0.14 eV, which is 90% of their mean size, though those over 0.2 eV had the right sign in 93% of pairs. The only three in oxides (Ga₂O₃ and ZnO) were all about 0.4 eV too shallow (34 to 71% of their depth). HSE06's gaps of GaN and AlN are 8% too narrow, and the other hybrids' 5 to 16% too wide. Oxides' gaps may be further off.", "relaxation_energies": "Missed. 20 were too large by 0.17 eV on average (53% of the measured mean), as an offset and not a factor, and the other hybrids' were larger still. In GaN about 0.07 eV of that comes from how the measured ones are defined. Changes within a host were good to 28%, and those over 0.1 eV had the right sign in 96% of pairs. Ten phonon energies were 37% too low, largely as they leave out the ions beyond the cell.", "light": "Missed. All 16 energies were too low, by 0.45 eV on average (17%; DD-r²SCAN's missed by 12% and HISS's by 11%) and by up to 1.3 in ZnO, though changes over 0.2 eV within a host all had the right sign. Ten widths in GaN were within 11% on average, but their order was unreliable.", "cross_sections": "Missed badly. 30 of 44 got a value. The 16 that release under three times their relaxation energy were off by a median factor of 10, and by up to 10⁵. The other 14 were off by a median factor of about 6,000, and by up to 10¹⁰ or more, nearly all too low, as were all 7 at attractive centres.", "barriers": "Missed. The cross-sections' own had a value for only 11, which missed by 0.02 eV on average, or as much as their size. Of the 16 classical barriers on the curves, 8 were under 0.1 eV, and the rest were 0.12 to 2.3 eV. So a high barrier or a small cross-section here doesn't show that the real capture is slow."}, "known_error": "A random sample, of 69 levels of 25 defects, was repeated in HSE06 in a cell about twice as large, at one k-point. In gaps over 2 eV the levels moved by 0.3% of the gap on average, the relaxation energies by 1.5% of their mean and the barriers by 5% of theirs. In narrower gaps those were 1.3%, 7% and 27%, the last mostly in a few cases. Cross-sections typically moved under twofold, but at worst by over 10⁵ (in Ge). By the later, fuller set of those repeats, about one in nine distances between the minima, and one in seven Huang–Rhys factors, moved by 10% or more. Searching 26 crossings in all coordinates changed their barriers by about 20% of their mean, and lowered 5 by over 0.1 eV. In a small cell, VASP's HSE06 repeated 172 sums of the two relaxation energies to 0.3% of their mean in the wider gaps, and to 0.5% in the narrower. In one more it ended in another electronic state, and was 55% higher. A barrier that rests on an extended curve is rough. Searching 61 defects again, with three times the random moves, found a lower state at 7 of their 183 stable charges (4%).", "definitions": "Q is the mass-weighted distance along the straight line from the higher charge's minimum (x = 0) to the lower's (x = 1). A charge's relaxation energy is its energy at the other's structure above its own minimum. Its phonon energy is from the cell's curvature along Q about that minimum, and its Huang–Rhys factor counts the phonons in its relaxation. A barrier on the curves is the least classical energy at which the two states meet, with the carrier at its band's edge. Tunnelling or a crossing off the line can make a real activation energy far lower, and a repulsive centre's field adds to it. Marcus's is (released − λ)²/4λ, for the mean relaxation energy λ, where the two are within twofold. A capture is inverted if it releases more than the final charge's relaxation energy. Light's energies are vertical ones, between the level and that band's edge. They're given where they lie in the gap and both charges keep the carrier on the defect, and don't show that it glows. A width is at half height, for a Gaussian. It takes one vibration along the line for all those in the cell, and so is narrower than they would give wherever soft and stiff ones both take part. A cross-section is for direct capture by many phonons alone, into one final structure, and is the coefficient over √(3kT/m), with the density-of-states mass. It leaves out capture through excited or hydrogen-like states, other vibrations, Auger capture and light, so a real one can be far larger. The carrier is taken to be in its band, though many oxides trap holes by themselves. A host's atom between the sites, with an empty site beside it, has sometimes just swung aside by about 1 Å, with its bonds whole. A small v is a vacancy.", "band_gap_eV": {"HSE06": 5.59, "DD-r²SCAN": 6.65, "HISS": 6.62, "r²SCAN": 4.91}, "level_above_valence_band_eV": {"HSE06": 0.72, "DD-r²SCAN": 1.21, "HISS": 1.12, "r²SCAN": 0.34}, "distance_between_the_minima_u½Å": {"HSE06": 1.21, "DD-r²SCAN": 1.34, "HISS": 1.43, "r²SCAN": 0.84}, "longest_move_of_an_atom_Å": {"HSE06": 0.12, "DD-r²SCAN": 0.14, "HISS": 0.16, "r²SCAN": 0.07}, "part_of_each_relaxation_energy_from_ions_beyond_the_cell_eV": 0.2, "states": [{"charge": 0, "net_spin_μB": 1, "structure_in_HSE06": "One Mg lies on a 4-fold site of Al, with 4 N at 1.99 to 2.24 Å. One Ga lies on a 4-fold site of Al, with 4 N at 1.92 to 1.96 Å. Those two atoms are 3.22 Å apart.", "relaxation_is_a_rough_one_from_an_extended_curve_in": "r²SCAN", "relaxation_energy_eV": {"HSE06": 0.56, "DD-r²SCAN": 0.7, "HISS": 0.81, "r²SCAN": 0.34}, "phonon_energy_meV": {"HSE06": 48, "DD-r²SCAN": 49, "HISS": 50, "r²SCAN": 42}, "Huang_Rhys_factor": {"HSE06": 9.2, "DD-r²SCAN": 12.0, "HISS": 14.0, "r²SCAN": 5.2}}, {"charge": -1, "net_spin_μB": 0, "structure_in_HSE06": "One Mg lies on a 4-fold site of Al, with 4 N at 2.02 to 2.04 Å. One Ga lies on a 4-fold site of Al, with 4 N at 1.90 to 1.97 Å. Those two atoms are 3.09 Å apart.", "relaxation_energy_eV": {"HSE06": 0.77, "DD-r²SCAN": 0.89, "HISS": 0.98, "r²SCAN": 0.49}, "phonon_energy_meV": {"HSE06": 59, "DD-r²SCAN": 60, "HISS": 60, "r²SCAN": 60}, "Huang_Rhys_factor": {"HSE06": 11.0, "DD-r²SCAN": 13.0, "HISS": 15.0, "r²SCAN": 6.6}}], "electron_capture": {"reaction": "Ga_Al–Mg_Al(0) + e⁻ → Ga_Al–Mg_Al(-1)", "centre": "neutral", "energy_released_eV": {"HSE06": 4.88, "DD-r²SCAN": 5.43, "HISS": 5.5, "r²SCAN": 4.57}, "barrier_on_the_curves_eV": {"HSE06": "over 2.5", "DD-r²SCAN": "over 2.5", "HISS": "over 2.5", "r²SCAN": "over 2.5"}, "Marcus's_barrier_eV": {"HSE06": "over 2.5", "DD-r²SCAN": "over 2.5", "HISS": "over 2.5", "r²SCAN": "over 2.5"}, "emitted_light_eV": {"HSE06": 4.11, "DD-r²SCAN": 4.54, "HISS": 4.52, "r²SCAN": 4.08}, "its_width_at_0_K_eV": {"HSE06": 0.57, "DD-r²SCAN": 0.6, "HISS": 0.61, "r²SCAN": 0.5}, "absorbed_light_that_frees_the_carrier_eV": {"HSE06": 5.43, "DD-r²SCAN": 6.13, "HISS": 6.31}, "doubts_on_the_cross_section": "In HSE06 the capture releases over three times its relaxation energy, where one vibration gives far too little, and other routes usually take over.", "direct_multiphonon_cross_section_at_300_K_cm²": {"HSE06": "under 1e-24", "DD-r²SCAN": "under 1e-24", "HISS": "under 1e-24", "r²SCAN": "under 1e-24"}, "in_HSE06": {"coupling_eV_per_u½Å": 0.0064, "coupling_taken_at": "Ga_Al–Mg_Al(-1)", "Sommerfeld_factor_at_300_K": 1.0}}, "hole_capture": {"reaction": "Ga_Al–Mg_Al(-1) + h⁺ → Ga_Al–Mg_Al(0)", "centre": "attractive", "energy_released_eV": {"HSE06": 0.72, "DD-r²SCAN": 1.21, "HISS": 1.12, "r²SCAN": 0.34}, "barrier_rests_on_an_extended_curve_in": "HSE06, DD-r²SCAN, HISS and r²SCAN", "barrier_on_the_curves_eV": {"HSE06": 0.02, "HISS": 0.04, "r²SCAN": 0.0}, "Marcus's_barrier_eV": {"HSE06": 0.0, "DD-r²SCAN": 0.05, "HISS": 0.01, "r²SCAN": 0.0}, "emitted_light_eV": {"HSE06": 0.16, "DD-r²SCAN": 0.52, "HISS": 0.31}, "absorbed_light_that_frees_the_carrier_eV": {"HSE06": 1.49, "DD-r²SCAN": 2.11, "HISS": 2.1, "r²SCAN": 0.83}, "doubts_on_the_cross_section": "A value over 2.7e-14 cm² passes what s-wave scattering allows at 300 K, so it only shows that the capture is very fast.", "direct_multiphonon_cross_section_at_300_K_cm²": {"HSE06": 1.4e-12, "DD-r²SCAN": 2.2e-13, "HISS": 1.1e-12, "r²SCAN": 1.1e-12}, "its_range_among_the_hybrids_in_decades": 0.8, "in_HSE06": {"coupling_eV_per_u½Å": 0.15, "coupling_taken_at": "Ga_Al–Mg_Al(0)", "Sommerfeld_factor_at_300_K": 16.0, "coefficient_at_300_K_cm³_per_s": 1.3e-05, "cross_section_cm²": {"150 K": 2.8e-12, "450 K": 9.8e-13}, "its_activation_energy_near_300_K_eV": -0.02}}, "agreement_between_methods": {"the_level_lies": {"in the gap's lower half": "HSE06, DD-r²SCAN, HISS and r²SCAN"}, "the_lower_barrier_on_the_curves_is": {"the hole's": "HSE06, DD-r²SCAN, HISS and r²SCAN"}, "the_electron's_capture_is": {"inverted": "HSE06, DD-r²SCAN, HISS and r²SCAN"}, "the_hole's_capture_is": {"inverted": "HSE06, DD-r²SCAN and HISS", "not inverted": "r²SCAN"}, "range_of_λ_among_the_hybrids_as_percent_of_its_mean": 29}, "atoms_in_HSE06": {"orbital_that_takes_the_carrier": "By Löwdin's projections at x = 0.5 and one k-point, which can make like atoms differ, it has 53% on N4 (mostly p), 7% on N3 (mostly p), 6% on N8 (mostly p), 5% on N7 (mostly p), 5% on N6 (mostly p) and 5% on N9 (mostly p), and 5% on the half of the atoms that is furthest from the defect.", "bonds_and_near_distances_that_change_most_Å_from_0_to_-1": ["N4–Mg1 2.237 → 2.042", "Al2–N4 1.901 → 1.840", "Al1–N4 1.900 → 1.839", "N4–Ga1 1.955 → 1.897", "N5–Mg1 1.985 → 2.023", "N6–Mg1 1.988 → 2.021"], "columns": "atom | place at x = 0, in Å from the defect's middle | move to x = 1, in Å | moments at x = 0 and 1, in μB | Bader charges likewise", "nearest_atoms": ["Mg1 | 0.80 0.47 -1.32 | 0.01 0.00 0.12 | 0.03 0.00 | 1.68 1.68", "Ga1 | -0.80 -0.47 1.32 | 0.07 0.04 0.00 | 0.02 0.00 | 1.68 1.68", "N1 | -2.34 0.50 0.70 | 0.00 -0.01 0.01 | 0.00 0.00 | -2.27 -2.29", "N2 | -0.74 -2.28 0.70 | 0.00 0.01 0.00 | 0.00 0.00 | -2.27 -2.29", "N3 | -0.74 -0.43 3.27 | -0.01 -0.01 0.02 | 0.06 0.00 | -2.25 -2.31", "N4 | 0.85 0.49 0.92 | 0.00 0.00 -0.08 | 0.58 0.00 | -1.75 -2.25", "N5 | -0.86 -0.50 -1.79 | 0.01 0.00 -0.01 | 0.02 0.00 | -2.45 -2.46", "N6 | 2.48 -0.50 -1.78 | 0.00 0.00 -0.03 | 0.04 0.00 | -2.44 -2.46", "N7 | 0.81 2.40 -1.78 | 0.00 0.00 -0.03 | 0.04 0.00 | -2.44 -2.46", "Al1 | 2.44 -0.47 1.32 | -0.07 0.04 0.00 | 0.02 0.00 | 2.48 2.48", "Al2 | 0.82 2.35 1.32 | 0.00 -0.08 0.00 | 0.02 0.00 | 2.48 2.48", "N8 | 2.37 -0.43 3.21 | 0.01 -0.01 0.02 | 0.05 0.00 | -2.45 -2.49", "N9 | 0.81 2.27 3.21 | 0.00 0.01 0.02 | 0.05 0.00 | -2.45 -2.49"]}, "curves_in_HSE06": {"columns": "x | Q in u½Å | the cell's energy in eV above its own minimum, of Ga_Al–Mg_Al(0) | of Ga_Al–Mg_Al(-1). Brackets mark a point that the curve leaves out, as one charge's electrons are changing their state there or before it, and a dash one that wasn't obtained.", "points": ["-2.54 | -3.08 | 2.591 | 6.005", "-1.85 | -2.24 | 1.394 | 4.072", "-1.21 | -1.47 | 0.599 | 2.553", "-0.60 | -0.72 | 0.146 | 1.392", "0.00 | 0.00 | 0.000 | 0.570", "0.25 | 0.30 | 0.025 | 0.327", "0.50 | 0.61 | 0.097 | 0.148", "0.75 | 0.91 | 0.211 | 0.038", "1.00 | 1.21 | 0.356 | 0.000", "1.48 | 1.80 | (0.649) | 0.151", "1.95 | 2.37 | – | 0.619", "2.41 | 2.92 | – | 1.424", "2.86 | 3.47 | – | 2.631"]}, "host_crystal": {"primitive_cell_Å": ["3.1071 0.0000 0.0000", "-1.5536 2.6908 0.0000", "0.0000 0.0000 4.9789"], "supercell_matrix": [[-4, 0, 0], [1, -2, 2], [2, 5, 0]], "nearest_image_Å": 12.4, "means_over_directions_in_r²SCAN": {"optical_permittivity": 4.24, "static_permittivity": 8.23, "mean_longitudinal_optical_phonon_meV": 113}, "masses_of_one_band_and_valley_in_HSE06": {"electron": {"density_of_states": 0.3, "harmonic_mean": 0.3}, "hole": {"density_of_states": 1.6, "harmonic_mean": 0.64}}}, "run_times": ["HSE06 relaxation and search for lower electronic states in our DFT code, 3 runs (160 atoms): 18 to 26 s each on one H100.", "HSE06 in our DFT code: both charges' relaxations, the points of both curves, and the searches for lower electronic states (160 atoms): 142 s on one H100.", "HSE06 relaxation of the perfect supercell, and band edges in the primitive cell, in our DFT code (160 atoms): 16 s on one H200.", "HSE06 electron–phonon couplings with the band edges in our DFT code (160 atoms): 81 s on one H100.", "DD-r²SCAN in our DFT code: both charges' relaxations, the points of both curves, and the searches for lower electronic states (160 atoms): 153 s on one H100.", "DD-r²SCAN relaxation of the perfect supercell, and band edges in the primitive cell, in our DFT code (160 atoms): 17 s on one H200.", "HISS in our DFT code: both charges' relaxations, the points of both curves, and the searches for lower electronic states (160 atoms): 258 s on one H100.", "HISS relaxation of the perfect supercell, and band edges in the primitive cell, in our DFT code (160 atoms): 34 s on one H200.", "r²SCAN in our DFT code: both charges' relaxations, the points of both curves, and the searches for lower electronic states (160 atoms): 412 s on 32 vCPUs (Intel Xeon 6975P-C).", "r²SCAN relaxation of the perfect supercell, and band edges in the primitive cell, in our DFT code (160 atoms): 12 s on one H200."]}